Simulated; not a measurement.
{"formula": "Ce6PuO12", "space_group": "R-3", "property": "magnetic ground state among collinear orders", "method": {"name": "r²SCAN+U (U = 1 eV on Ce)", "program": "dft", "known_error": "On oxides and halides of Ce and uranium we have tested it on only two measured magnets, which are too few to give its error."}, "notes": ["The moments are spins alone, and a site's is that within a sphere whose radius is about 0.4 of its atom's shortest bond.", "A label such as O2 counts that element's sites, in the structure's order.", "The values with spin–orbit coupling rest on a further run, with no atom moved and the spins started along c. All the others leave it out. A small change in Ce's spin doesn't show that the coupling matters little.", "The polarisation is averaged over about 0.1 eV.", "A partly filled 5f shell has several states in r²SCAN, and a calculation can end in one that is up to 0.1 eV per atom above the lowest, with another gap and another ranking of the magnetic orders.", "The moments on plutonium are the spins alone, without the orbital moment, which opposes the spin and is usually as large or larger. The real moments on plutonium, and their order, may be quite different, or they may vanish.", "The electrons with a U may settle in several states, and this is the lowest that a search found in this cell. The moment on Ce is the spin alone, without the orbital moment, which opposes the spin and is usually larger."], "caution": "Some of these results are doubtful; see the notes after them.", "structure": {"cell": {"a": 10.341, "c": 9.61}, "sites": [["Ce", "18f", 0.0467, 0.255, 0.6529], ["Pu", "3a", 0, 0, 0], ["O", "18f", 0.035, 0.221, 0.3982], ["O", "18f", 0.0385, 0.2092, 0.8946]], "relaxed_in": "r²SCAN+U (U = 1 eV on Ce)", "starting_structure": "a calculated one from the Alexandria database"}, "values": {"magnetic_order": "ferromagnetic", "kind_of_order_is_decided_in_this_method": false, "net_moment_μB_per_formula_unit": 8.0, "magnetisation_T": 0.31, "site_moments_μB": {"Ce": 0.64, "Pu": 3.56, "O2": -0.03}, "spin_polarisation_at_fermi_level_percent": 100, "whole_band_gap_of_the_insulating_spin_eV": 4.15, "with_spin_orbit": {"sizes_of_spin_moments_μB": {"Ce": 0.63, "Pu": 3.37}, "net_spin_moment_μB_per_formula_unit": 7.78}, "without_it_on_the_same_k_points": {"sizes_of_spin_moments_μB": {"Ce": 0.64, "Pu": 3.56}, "net_spin_moment_μB_per_formula_unit": 8.0}, "list_of_orders": [{"order": "parallel spins", "energy_meV_per_magnetic_atom": 0}, {"order": "spins opposed in none of the Pu–Pu pairs at 6.78 Å, 1/3 of the Ce–Ce pairs at 3.76 Å, 1/3 at 3.79 Å and 1/6 of the Ce–Pu pairs at 3.78 Å", "energy_meV_per_magnetic_atom": 3.2}, {"order": "Ce opposed to Pu (spins opposed in none of the Pu–Pu pairs at 6.78 Å, none of the Ce–Ce pairs at 3.76 Å, none at 3.79 Å and all of the Ce–Pu pairs at 3.78 Å)", "energy_meV_per_magnetic_atom": 3.8}, {"order": "spins opposed in all of the Pu–Pu pairs at 6.78 Å, all of the Ce–Ce pairs at 3.76 Å, none at 3.79 Å and none of the Ce–Pu pairs at 3.78 Å", "energy_meV_per_magnetic_atom": 4.9}]}, "ground_state": {"method": "r²SCAN+U", "program": "dft", "energy_above_hull_meV_per_atom": 0}, "notes_on_the_results": {"notes": ["By their coarse meshes of k-points, the list's energies can be several meV off.", "The magnetic order is undecided, since the lowest states are too close to rank with confidence. One of them has a net moment of 6.6 μB per formula unit, and the values are for another.", "This is the lowest state found from 19 collinear starts. The list's distances and energies, per Ce or Pu atom, are from rougher runs with fewer k-points, on the structure relaxed from parallel spins. With the two compared states relaxed and with the full k-points, the best other state lies 3.0 meV per Ce or Pu atom higher. The list leaves out further states, from +4.3 up.", "The ground state's Fermi level lies less than 0.1 eV below a gap of about 0.5 eV, with 2 holes between them for every 19 atoms. It is a half-metal, with its gap in the minority spin. r²SCAN puts the filled 5f levels of plutonium too high and the empty ones too low, which can close a gap, and then makes its magnetic order and spin polarisation unreliable. Such salts are usually insulators, so the real crystal may well have a gap."]}}